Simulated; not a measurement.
{"formula": "Ag5Mg3F12", "space_group": "P-62m", "property": "orbital make-up of the electronic states", "method": {"name": "r²SCAN, with Löwdin's projections of the states", "program": "our DFT code", "known_error": "In our tests on 61 crystals, our DFT code and VASP agreed within 0.05 eV on a centre and 1 point on a share nine times in ten, but another choice of orbitals often changes a share by 10 to 60% of itself, and typically moves a centre by 0.1 eV, or by 0.3 for an early metal's d and 0.7 for a metal's p."}, "notes": ["Our DFT code projects the states on free atoms' orbitals, made orthogonal by Löwdin's method, and our own script averages over energy, so counts and shares are approximate.", "A shell's centre is the mean energy of the middle 80% of its filled states, over all its element's atoms, and its marks are the means around their 10% and 90% points. Its count includes its share of the bonds, so a formally empty shell has one too.", "What a shell has below the lowest energy that is counted, as in the 2s bands of N, O and F, is left out, so its count can be short.", "Energies are from the Fermi level, and states are counted down to −12 eV. A shell may have gaps between its marks, so its centre is a mean and needn't be a level. Weight in a distant band can pull a mark far out, and the centre too.", "Densities of states are of both spins, and are converged to about 5%, except beside narrow peaks and in dips. Those at the Fermi level are averaged over about 0.1 eV, so beside a steep edge they take in its tail.", "The rest of the states lies in shells that aren't named, such as most elements' outer s, or in no orbital, as between the atoms. Most metals' empty p shells aren't projected on, so their neighbours' counts and shares take in part of that weight.", "The remaining notes are on the crystal's structure and ground state.", "Without a U, r²SCAN can turn an insulating oxide or halide with moments into a metal.", "r²SCAN can give a metal moments that are too large, or that the real one lacks, and can choose the wrong order."], "caution": "The crystal's structure or ground state is in some doubt; see the notes after the results.", "values": {"filled_shells": {"Ag 4d": {"electrons_per_atom": 9.8, "centre_eV": -1.05, "lower_mark_eV": -3.3, "upper_mark_eV": -0.3}, "F 2p": {"electrons_per_atom": 5.8, "centre_eV": -3.65, "lower_mark_eV": -4.9, "upper_mark_eV": -1.7}}, "states_at_the_fermi_level_per_eV_per_atom": 0.42, "mean_states_per_eV_per_atom_in_ranges_from_the_fermi_level": {"−1.5 to 0 eV": 1.53, "−0.3 to 0 eV": 1.12, "0 to 0.3 eV": 0.17, "0 to 1.5 eV": 0.034}, "shares_at_the_fermi_level_percent": {"Ag 4d": 72, "F 2p": 27, "the rest": 1}, "states_at_the_fermi_level_per_eV_per_atom_of_its_element": {"Ag 4d": 1.21, "F 2p": 0.19}}, "structure": {"cell": {"a": 9.786, "c": 3.083}, "sites": [["Ag", "2c", "1/3", "2/3", 0], ["Ag", "3f", 0.2782, 0, 0], ["Mg", "3g", 0.6592, 0, 0.5], ["F", "3f", 0.5319, 0, 0], ["F", "3f", 0.7946, 0, 0], ["F", "6k", 0.213, 0.4459, 0.5]], "relaxed_in": "r²SCAN", "starting_structure": "a calculated one from the Alexandria database"}, "ground_state": {"method": "r²SCAN", "program": "our DFT code", "energy_above_hull_meV_per_atom": 33, "magnetic_order": "ferromagnetic", "kind_of_order_is_decided_in_this_method": false}, "notes_on_the_results": {"notes": ["Within 1.5 eV of the Fermi level the density of states, per eV and atom and averaged over about 0.1 eV, is highest (2.36) at −0.95 eV. It stays above half of that from −1.18 to −0.18 eV. Within 1.5 eV of the Fermi level it is lowest (0.000) at +1.40 eV.", "The remaining notes are on the crystal's structure and ground state.", "The magnetic order is undecided, since the lowest states are too close to rank with confidence."]}, "run_times": {"this_property": ["Our DFT code, r²SCAN single point with density of states (20 atoms, 300 k-points, 1,344-point k-mesh for the density of states, spin-polarised): 2.1 min on 16 vCPUs (AMD EPYC)."]}}